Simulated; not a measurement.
{"series": "In adatoms at a close-packed step of metals' fcc (100) faces", "what_changes": "the substrate's metal", "about": "These values are gathered from the members' own records, and the series may have further members that aren't given here. A pair of members is compared in the methods that have both. The methods disagree on it if two put it in opposite orders, each by more than any stated margin, and it's otherwise too close to tell if one is within that margin. Signs are counted likewise. A percentage is null where the mean size is within the margin. Agreement between methods doesn't show that they're right.", "quantities": [{"quantity": "barrier for hopping along the step's foot, in eV", "methods_and_checks": ["Plane-wave PAW in the DFT code. Sites and paths were searched on a learned potential that was corrected to each member's first method, and were converged in every semilocal one, while any hybrid's values are single points. The steps lie only four to six rows apart, and wider terraces weren't tried. That, the slab's thinness and its k-mesh can each move a small value by a large part of itself. A barrier for hopping is the highest saddle on the lowest route that was found from the adatom's lowest site to a copy of it, less that site's energy. Against 5 measured barriers along steps, r²SCAN+rVV10's median error is 35% (0.27 eV), and against 10 measured Ehrlich–Schwoebel barriers it is 0.15 eV (120% of their mean size), with 0.68 eV the worst. PBEsol's are 39% and 136%, and RPBE's 30% and 98%. Always guessing the median measured value would err by 18% and 0.05 eV (44%), so both miss our marks. It was noticed afterwards that one measured descent probably counts from a trap at the step's brink. Counted so, r²SCAN+rVV10's median error falls to 0.10 eV (85%), which still misses. Real steps have kinks, at which descent can be easier."], "members": [{"member": "Al(100)", "r²SCAN+rVV10": 0.159, "PBEsol": 0.146, "RPBE": 0.113}, {"member": "fcc Co(100)", "note": "Its own record lists a doubt.", "RPBE": 0.133, "r²SCAN+rVV10": 0.17}, {"member": "Ni(100)", "RPBE": 0.181, "r²SCAN+rVV10": 0.27}, {"member": "Cu(100)", "r²SCAN+rVV10": 0.179, "PBEsol": 0.179, "RPBE": 0.12}, {"member": "Rh(100)", "note": "Its own record lists a doubt.", "PBEsol": 0.398, "r²SCAN+rVV10": 0.41, "RPBE": 0.317}, {"member": "Pd(100)", "note": "Its own record lists a doubt.", "PBEsol": 0.395, "r²SCAN+rVV10": 0.403, "RPBE": 0.32}, {"member": "Ag(100)", "r²SCAN+rVV10": 0.228, "PBEsol": 0.244, "RPBE": 0.158}, {"member": "Ir(100)", "r²SCAN+rVV10": 0.457, "PBEsol": 0.446, "RPBE": 0.359}, {"member": "Pt(100)", "note": "Its own record lists a doubt.", "r²SCAN+rVV10": 0.42, "PBEsol": 0.419, "RPBE": 0.326}, {"member": "Au(100)", "r²SCAN+rVV10": 0.304, "PBEsol": 0.321, "RPBE": 0.21}], "agreement": {"margin": 0.02, "RPBE against r²SCAN+rVV10": {"on_each_member's_sign": {"agree": 10, "disagree": 0}, "on_each_pair's_order": {"agree": 39, "disagree": 0, "too_close_to_tell": 6}, "mean_difference": -0.0763, "mean_absolute_difference_as_percent_of_the_mean_size": 25.4, "mean_absolute_difference_in_changes_between_members_as_percent_of_their_mean_size": 18.5}, "PBEsol against r²SCAN+rVV10": {"on_each_member's_sign": {"agree": 8, "disagree": 0}, "on_each_pair's_order": {"agree": 24, "disagree": 0, "too_close_to_tell": 4}, "mean_difference": -0.0015, "mean_absolute_difference_as_percent_of_the_mean_size": 3.0, "mean_absolute_difference_in_changes_between_members_as_percent_of_their_mean_size": 9.9}}}, {"quantity": "Ehrlich–Schwoebel barrier, by a hop, in eV", "methods_and_checks": ["Plane-wave PAW in the DFT code. Sites and paths were searched on a learned potential that was corrected to each member's first method, and were converged in every semilocal one, while any hybrid's values are single points. The steps lie only four to six rows apart, and wider terraces weren't tried. That, the slab's thinness and its k-mesh can each move a small value by a large part of itself. An Ehrlich–Schwoebel barrier is the descent's saddle less that of the terrace's hop. Against 5 measured barriers along steps, r²SCAN+rVV10's median error is 35% (0.27 eV), and against 10 measured Ehrlich–Schwoebel barriers it is 0.15 eV (120% of their mean size), with 0.68 eV the worst. PBEsol's are 39% and 136%, and RPBE's 30% and 98%. Always guessing the median measured value would err by 18% and 0.05 eV (44%), so both miss our marks. It was noticed afterwards that one measured descent probably counts from a trap at the step's brink. Counted so, r²SCAN+rVV10's median error falls to 0.10 eV (85%), which still misses. Real steps have kinks, at which descent can be easier."], "members": [{"member": "Al(100)", "r²SCAN+rVV10": 0.225, "PBEsol": 0.223, "RPBE": 0.149}, {"member": "fcc Co(100)", "note": "Its own record lists a doubt.", "RPBE": 0.193, "r²SCAN+rVV10": 0.172}, {"member": "Ni(100)", "RPBE": 0.215, "r²SCAN+rVV10": 0.452}, {"member": "Cu(100)", "r²SCAN+rVV10": 0.231, "PBEsol": 0.223, "RPBE": 0.157}, {"member": "Rh(100)", "note": "Its own record lists a doubt.", "PBEsol": 0.315, "r²SCAN+rVV10": 0.35, "RPBE": 0.242}, {"member": "Pd(100)", "note": "Its own record lists a doubt.", "PBEsol": 0.228, "r²SCAN+rVV10": 0.285, "RPBE": 0.169}, {"member": "Ag(100)", "r²SCAN+rVV10": 0.236, "PBEsol": 0.213, "RPBE": 0.168}, {"member": "Ir(100)", "r²SCAN+rVV10": 0.307, "PBEsol": 0.265, "RPBE": 0.217}, {"member": "Pt(100)", "note": "Its own record lists a doubt.", "r²SCAN+rVV10": 0.204, "PBEsol": 0.17, "RPBE": 0.114}, {"member": "Au(100)", "r²SCAN+rVV10": 0.142, "PBEsol": 0.109, "RPBE": 0.074}], "agreement": {"margin": 0.02, "RPBE against r²SCAN+rVV10": {"on_each_member's_sign": {"agree": 10, "disagree": 0}, "on_each_pair's_order": {"agree": 32, "disagree": 6, "too_close_to_tell": 7}, "mean_difference": -0.0906, "mean_absolute_difference_as_percent_of_the_mean_size": 36.4, "mean_absolute_difference_in_changes_between_members_as_percent_of_their_mean_size": 61.7}, "PBEsol against r²SCAN+rVV10": {"on_each_member's_sign": {"agree": 8, "disagree": 0}, "on_each_pair's_order": {"agree": 22, "disagree": 0, "too_close_to_tell": 6}, "mean_difference": -0.0292, "mean_absolute_difference_as_percent_of_the_mean_size": 11.8, "mean_absolute_difference_in_changes_between_members_as_percent_of_their_mean_size": 27.5}}}, {"quantity": "Ehrlich–Schwoebel barrier, by exchange, in eV", "methods_and_checks": ["Plane-wave PAW in the DFT code. Sites and paths were searched on a learned potential that was corrected to each member's first method, and were converged in every semilocal one, while any hybrid's values are single points. The steps lie only four to six rows apart, and wider terraces weren't tried. That, the slab's thinness and its k-mesh can each move a small value by a large part of itself. An Ehrlich–Schwoebel barrier is the descent's saddle less that of the terrace's hop. Against 5 measured barriers along steps, r²SCAN+rVV10's median error is 35% (0.27 eV), and against 10 measured Ehrlich–Schwoebel barriers it is 0.15 eV (120% of their mean size), with 0.68 eV the worst. PBEsol's are 39% and 136%, and RPBE's 30% and 98%. Always guessing the median measured value would err by 18% and 0.05 eV (44%), so both miss our marks. It was noticed afterwards that one measured descent probably counts from a trap at the step's brink. Counted so, r²SCAN+rVV10's median error falls to 0.10 eV (85%), which still misses. Real steps have kinks, at which descent can be easier."], "members": [{"member": "Al(100)", "r²SCAN+rVV10": 0.433, "PBEsol": 0.351, "RPBE": 0.502}, {"member": "fcc Co(100)", "note": "Its own record lists a doubt.", "RPBE": 0.748, "r²SCAN+rVV10": 0.576}, {"member": "Ni(100)", "RPBE": 0.739, "r²SCAN+rVV10": 0.827}, {"member": "Cu(100)", "r²SCAN+rVV10": 0.352, "PBEsol": 0.357, "RPBE": 0.342}, {"member": "Pd(100)", "note": "Its own record lists a doubt.", "PBEsol": 0.176, "r²SCAN+rVV10": 0.187, "RPBE": 0.198}, {"member": "Ag(100)", "r²SCAN+rVV10": 0.072, "PBEsol": 0.101, "RPBE": 0.103}, {"member": "Pt(100)", "note": "Its own record lists a doubt.", "r²SCAN+rVV10": 0.395, "PBEsol": 0.498, "RPBE": 0.443}, {"member": "Au(100)", "r²SCAN+rVV10": 0.061, "PBEsol": 0.09, "RPBE": 0.093}], "agreement": {"margin": 0.02, "RPBE against r²SCAN+rVV10": {"on_each_member's_sign": {"agree": 8, "disagree": 0}, "on_each_pair's_order": {"agree": 26, "disagree": 0, "too_close_to_tell": 2}, "mean_difference": 0.0331, "mean_absolute_difference_as_percent_of_the_mean_size": 15.9, "mean_absolute_difference_in_changes_between_members_as_percent_of_their_mean_size": 26.9}, "PBEsol against r²SCAN+rVV10": {"on_each_member's_sign": {"agree": 6, "disagree": 0}, "on_each_pair's_order": {"agree": 12, "disagree": 1, "too_close_to_tell": 2}, "mean_difference": 0.0122, "mean_absolute_difference_as_percent_of_the_mean_size": 17.3, "mean_absolute_difference_in_changes_between_members_as_percent_of_their_mean_size": 35.7}}}, {"quantity": "energy at the step's foot, from the terrace, in eV", "methods_and_checks": ["Plane-wave PAW in the DFT code. Sites and paths were searched on a learned potential that was corrected to each member's first method, and were converged in every semilocal one, while any hybrid's values are single points. The steps lie only four to six rows apart, and wider terraces weren't tried. That, the slab's thinness and its k-mesh can each move a small value by a large part of itself. It is negative where the step's foot binds the adatom more strongly than the terrace does. It wasn't checked against measurements."], "members": [{"member": "Al(100)", "r²SCAN+rVV10": -0.215, "PBEsol": -0.232, "RPBE": -0.126}, {"member": "fcc Co(100)", "note": "Its own record lists a doubt.", "RPBE": -0.338, "r²SCAN+rVV10": -0.613}, {"member": "Ni(100)", "RPBE": -0.308, "r²SCAN+rVV10": -0.37}, {"member": "Cu(100)", "r²SCAN+rVV10": -0.402, "PBEsol": -0.387, "RPBE": -0.265}, {"member": "Rh(100)", "note": "Its own record lists a doubt.", "PBEsol": -0.423, "r²SCAN+rVV10": -0.446, "RPBE": -0.32}, {"member": "Pd(100)", "note": "Its own record lists a doubt.", "PBEsol": -0.447, "r²SCAN+rVV10": -0.421, "RPBE": -0.317}, {"member": "Ag(100)", "r²SCAN+rVV10": -0.313, "PBEsol": -0.312, "RPBE": -0.189}, {"member": "Ir(100)", "r²SCAN+rVV10": -0.295, "PBEsol": -0.287, "RPBE": -0.191}, {"member": "Pt(100)", "note": "Its own record lists a doubt.", "r²SCAN+rVV10": -0.255, "PBEsol": -0.226, "RPBE": -0.147}, {"member": "Au(100)", "r²SCAN+rVV10": -0.123, "PBEsol": -0.12, "RPBE": -0.034}], "agreement": {"margin": 0.02, "RPBE against r²SCAN+rVV10": {"on_each_member's_sign": {"agree": 10, "disagree": 0}, "on_each_pair's_order": {"agree": 38, "disagree": 1, "too_close_to_tell": 6}, "mean_difference": 0.122, "mean_absolute_difference_as_percent_of_the_mean_size": 35.3, "mean_absolute_difference_in_changes_between_members_as_percent_of_their_mean_size": 34.6}, "PBEsol against r²SCAN+rVV10": {"on_each_member's_sign": {"agree": 8, "disagree": 0}, "on_each_pair's_order": {"agree": 24, "disagree": 1, "too_close_to_tell": 3}, "mean_difference": 0.0045, "mean_absolute_difference_as_percent_of_the_mean_size": 4.9, "mean_absolute_difference_in_changes_between_members_as_percent_of_their_mean_size": 16.9}}}, {"quantity": "adsorption energy at the step's foot, in eV", "methods_and_checks": ["Plane-wave PAW in the DFT code. Sites and paths were searched on a learned potential that was corrected to each member's first method, and were converged in every semilocal one, while any hybrid's values are single points. The steps lie only four to six rows apart, and wider terraces weren't tried. That, the slab's thinness and its k-mesh can each move a small value by a large part of itself. An adsorption energy is from the clean slab and the free atom, and is negative where the atom binds. Against 26 measured adsorption energies of metal atoms, nearly all on metals, r²SCAN+rVV10's median error is 26% (0.53 eV; always guessing the measured median gives 15%), and it binds too strongly in 21. That misses our mark of 10%."], "members": [{"member": "Al(100)", "r²SCAN+rVV10": -2.889, "PBEsol": -2.948, "RPBE": -2.253}, {"member": "fcc Co(100)", "note": "Its own record lists a doubt.", "RPBE": -2.877, "r²SCAN+rVV10": -3.734}, {"member": "Ni(100)", "RPBE": -3.15, "r²SCAN+rVV10": -4.088}, {"member": "Cu(100)", "r²SCAN+rVV10": -3.471, "PBEsol": -3.467, "RPBE": -2.507}, {"member": "Rh(100)", "note": "Its own record lists a doubt.", "PBEsol": -4.693, "r²SCAN+rVV10": -4.751, "RPBE": -3.629}, {"member": "Pd(100)", "note": "Its own record lists a doubt.", "PBEsol": -4.819, "r²SCAN+rVV10": -4.796, "RPBE": -3.699}, {"member": "Ag(100)", "r²SCAN+rVV10": -3.045, "PBEsol": -3.125, "RPBE": -2.115}, {"member": "Ir(100)", "r²SCAN+rVV10": -4.917, "PBEsol": -4.797, "RPBE": -3.75}, {"member": "Pt(100)", "note": "Its own record lists a doubt.", "r²SCAN+rVV10": -4.966, "PBEsol": -4.83, "RPBE": -3.785}, {"member": "Au(100)", "r²SCAN+rVV10": -3.635, "PBEsol": -3.648, "RPBE": -2.644}], "agreement": {"margin": 0.02, "all methods": {"on_each_member's_sign": {"agree": 10, "disagree": 0}, "on_each_pair's_order": {"agree": 42, "disagree": 2, "too_close_to_tell": 1}}, "RPBE against r²SCAN+rVV10": {"on_each_member's_sign": {"agree": 10, "disagree": 0}, "on_each_pair's_order": {"agree": 44, "disagree": 1}, "mean_difference": 0.988, "mean_absolute_difference_as_percent_of_the_mean_size": 24.5, "mean_absolute_difference_in_changes_between_members_as_percent_of_their_mean_size": 20.3}, "PBEsol against r²SCAN+rVV10": {"on_each_member's_sign": {"agree": 8, "disagree": 0}, "on_each_pair's_order": {"agree": 26, "disagree": 1, "too_close_to_tell": 1}, "mean_difference": 0.0179, "mean_absolute_difference_as_percent_of_the_mean_size": 1.5, "mean_absolute_difference_in_changes_between_members_as_percent_of_their_mean_size": 9.2}}}]}